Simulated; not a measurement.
{"formula": "SrZrTeO6", "space_group": "P312", "property": "Pockels effect", "method": {"name": "r²SCAN perturbation theory for χ⁽²⁾, the Raman tensors, the Born charges and the vibrations at Γ, in a clamped cell at 0 K and at low optical frequency", "program": "The DFT code, with our own scripts for combining those by Veithen, Gonze and Ghosez's formula", "known_error": "In our tests on ten bulk crystals with gaps over 1.5 eV in r²SCAN, a main entry was typically 16% from the measured one and 0.6 to 1.3 times it, but three or four times off against films of AlN and GaN, and other entries were rougher."}, "notes": ["r is in Voigt's notation, with x along a and z along c. Symmetry gives the entries that aren't listed, and all change sign in the inverted crystal.", "Each largest value is over all polarisations of the light and directions of the field. The field's sense, which isn't given, is the one that makes r positive, and its parts' signs follow that.", "A field E changes the refractive index n by −n³rE/2.", "A direction in square brackets is a lattice vector's.", "The values leave out spin–orbit coupling.", "The remaining notes are on the crystal's structure and ground state.", "The gap in r²SCAN is typically 20 to 30% too narrow, by our tests."], "values": {"largest_r_pm_per_V": 2.68, "largest_n3r_pm_per_V": 18.6, "largest_n3r_over_the_permittivity_along_the_field_pm_per_V": 1.53, "of_the_largest_r": {"light_polarised": "at θ = 75° from z and φ = 60° from x", "field": "along [1 −1 0]", "electrons_part_pm_per_V": 0.4, "ions_part_pm_per_V": 2.29, "clamped_permittivity_along_the_field": 12.2, "vibrations_that_give_most": [{"frequency_cm-1": 442, "part_pm_per_V": 1.11, "kinetic_energy": "88% on O and 11% on Te"}, {"frequency_cm-1": 498, "part_pm_per_V": 0.65, "kinetic_energy": "97% on O"}, {"frequency_cm-1": 285, "part_pm_per_V": 0.38, "kinetic_energy": "53% on Zr and 40% on O"}]}, "r_pm_per_V": {"r22": -2.48, "r41": 0.73}, "electrons_parts_pm_per_V": {"r22": -0.43, "r41": 0.0}, "ions_parts_pm_per_V": {"r22": -2.05, "r41": 0.74}, "refractive_indices_for_light_polarised": {"across c": 1.923, "along c": 1.688}}, "structure": {"cell": {"a": 5.414, "c": 5.272}, "sites": [["Sr", "1a", 0, 0, 0], ["Zr", "1d", "1/3", "2/3", 0.5], ["Te", "1f", "2/3", "1/3", 0.5], ["O", "6l", 0.3885, 0.0238, 0.7062]], "relaxed_in": "r²SCAN", "starting_structure": "a calculated one, made by putting other elements into a structure from the Materials Project or the Crystallography Open Database and relaxing it with the learned potential PET-OMat"}, "ground_state": {"method": "r²SCAN", "program": "dft", "energy_above_hull_meV_per_atom": 25, "magnetic_order": "none"}, "notes_on_the_results": {"notes": ["The electrons' response keeps r²SCAN's own gap, which is about 3.5 eV on its k-mesh, though a mesh can miss the band edges. The cell is clamped, as above its acoustic resonances, so the part that a piezoelectric strain adds is left out.", "The product n³r is largest for about the same light and field as r.", "The ratio of n³r to the clamped permittivity along the field is largest for about the same light and field as r."]}, "run_times": {"this_property": ["r²SCAN DFPT Raman tensors and χ⁽²⁾ with their ground state (9 atoms, 3×3×3 k-mesh, 4×4×4 k-mesh for the density and further k-points of its own for the field's response): 43 s on 16 vCPUs (Intel Xeon).", "r²SCAN DFPT Γ-point phonons, permittivity and Born charges with their ground state (9 atoms, 81 k-points, further k-points of its own for the field's response): 53 s on 4 vCPUs (Intel Xeon Platinum 8259CL).", "Together these used 15 vCPU-minutes."]}}